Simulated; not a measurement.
{"formula": "Lu2Ge2O7", "space_group": "P-1", "property": "effective masses", "method": {"name": "r²SCAN without spin–orbit coupling or phonons, as the bare bands' conductivity masses, averaged over each edge's carriers at 300 K", "program": "The DFT code and BoltzTraP2 26.3.1", "known_error": "We have no test on bands as narrow as its holes', whose masses depend strongly on the functional, and whose real carriers often hop as small polarons, while in our tests the electrons' masses of 12 semiconductors were 8% off HSE06's."}, "notes": ["A carrier's mass is the harmonic mean over directions.", "The distance to the next band is the least at one k-point, among the states within 0.1 eV of the edge.", "r²SCAN puts lutetium's filled 4f level too high, so it may form the valence top here or mix into it, where a real crystal's doesn't.", "Coordinates of k are in the reciprocal axes of the conventional cell.", "The remaining notes are on the crystal's structure and ground state.", "The gap in r²SCAN is typically 20 to 30% too narrow, by our tests."], "caution": "Some of these results are doubtful; see the notes after them.", "structure": {"cell": {"a": 6.777, "b": 6.727, "c": 11.881, "alpha": 94.25, "beta": 95.23, "gamma": 93.21}, "sites": [["Lu", "2i", 0.0313, 0.3315, 0.116], ["Lu", "2i", 0.0834, 0.0819, 0.3701], ["Lu", "2i", 0.311, 0.8262, 0.1277], ["Lu", "2i", 0.3604, 0.2603, 0.6264], ["Ge", "2i", 0.1548, 0.6132, 0.3892], ["Ge", "2i", 0.1717, 0.1495, 0.8888], ["Ge", "2i", 0.4177, 0.7628, 0.6249], ["Ge", "2i", 0.491, 0.6721, 0.85], ["O", "2i", 0.0028, 0.3382, 0.9144], ["O", "2i", -0.0006, 0.0266, 0.1905], ["O", "2i", 0.0323, 0.2278, 0.5727], ["O", "2i", 0.0715, 0.3922, 0.3088], ["O", "2i", 0.2416, 0.94, 0.618], ["O", "2i", 0.2321, 0.0958, 0.0286], ["O", "2i", 0.3014, 0.7791, 0.3173], ["O", "2i", 0.3026, 0.7272, 0.9341], ["O", "2i", 0.3041, 0.5646, 0.511], ["O", "2i", 0.3243, 0.4838, 0.1146], ["O", "2i", 0.3715, 0.2186, 0.8181], ["O", "2i", 0.3724, 0.5606, 0.715], ["O", "2i", 0.3794, 0.1725, 0.4492], ["O", "2i", 0.4267, 0.1287, 0.2302]], "relaxed_in": "r²SCAN", "starting_structure": "a calculated one from the Open Quantum Materials Database"}, "values": {"electron_mass_mₑ": 0.4, "electron_masses_by_direction_mₑ": {"at 8° from the normal to the ab plane": 0.38, "at 23° from [1−10]": 0.4, "at 21° from [110]": 0.43}, "electron_density_of_states_mass_mₑ": 0.39, "effective_density_of_conduction_states_at_300_K_per_cm3": 6.2e+18, "conduction_bottom_at": "Γ", "distance_to_the_next_conduction_band_eV": 1.18, "hole_mass_mₑ": 15, "hole_masses_by_direction_mₑ": {"at 19° from b": 8.2, "at 15° from the normal to the ab plane": 19, "at 8° from a": 36}, "hole_density_of_states_mass_mₑ": 14, "effective_density_of_valence_states_at_300_K_per_cm3": 1.4e+21, "valence_top_at": "zone-boundary point k = (−0.5, 0.5, 0.5)", "distance_to_the_next_valence_band_eV": 0.0}, "ground_state": {"method": "r²SCAN", "program": "dft", "energy_above_hull_meV_per_atom": 52, "magnetic_order": "none"}, "notes_on_the_results": {"notes": ["HSE06 puts the valence top at zone-boundary point k = (0.5, −0.5, 0), so the holes' masses may differ from these.", "The remaining notes are on the crystal's structure and ground state.", "The crystal lies 52 meV per atom above another structure of this formula, one built by analogy with a form of Ho₂Ge₂O₇, in space group Fd-3m.", "Another structure of this formula, a measured one (COD 1563634) in space group P4_12_12, lies 34 meV per atom below the crystal."]}, "run_times": {"this_property": ["r²SCAN single point with band energies, 7 runs (44 atoms, 18 k-points): from 16 s (bands at 1 k-point) to 3.7 min (bands at 320 k-points) on 16 vCPUs (Intel Xeon), summing to 14 min.", "BoltzTraP2, band interpolation and Boltzmann transport (44 atoms, 12 bands, 629 irreducible k-points): 27 s on 4 vCPUs (AMD EPYC).", "Together these used 3.8 vCPU-hours."]}}